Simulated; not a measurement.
{"formula": "SrIrZn2", "space_group": "R3m", "property": "orbital make-up of the electronic states", "method": {"name": "r²SCAN, with Löwdin's projections of the states", "program": "our DFT code", "known_error": "In our tests on 61 crystals, our DFT code and VASP agreed within 0.05 eV on a centre and 1 point on a share nine times in ten, but another choice of orbitals often changes a share by 10 to 60% of itself, and typically moves a centre by 0.1 eV, or by 0.3 for an early metal's d and 0.7 for a metal's p."}, "notes": ["Our DFT code projects the states on free atoms' orbitals, made orthogonal by Löwdin's method, and our own script averages over energy, so counts and shares are approximate.", "A shell's centre is the mean energy of the middle 80% of its filled states, over all its element's atoms, and its marks are the means around their 10% and 90% points. Its count includes its share of the bonds, so a formally empty shell has one too.", "In our tests against measurement (in arXiv:1505.05245 and arXiv:2007.11150), r²SCAN put the d states of Zn and Cd 1.6 to 3.2 eV too high.", "Energies are from the Fermi level, and states are counted down to −12 eV, or −17 for Zn 3d. A shell may have gaps between its marks, so its centre is a mean and needn't be a level. Weight in a distant band can pull a mark far out, and the centre too.", "Densities of states are of both spins, and are converged to about 5%, except beside narrow peaks and in dips. Those at the Fermi level are averaged over about 0.1 eV, so beside a steep edge they take in its tail.", "The empty d shell of Sr is projected on for the shares, and not for the counts.", "The d shell of Sr is wide enough to take in part of the neighbours' states, so its weight at the Fermi level can be too high.", "These states are calculated without spin–orbit coupling, which would split Ir 5d."], "caution": "Some of these results are doubtful; see the notes after them.", "values": {"filled_shells": {"Ir 5d": {"electrons_per_atom": 8.8, "centre_eV": -2.13, "lower_mark_eV": -4.3, "upper_mark_eV": -1.1}, "Zn 3d": {"electrons_per_atom": 10.0, "centre_eV": -7.35, "lower_mark_eV": -7.8, "upper_mark_eV": -6.9}}, "states_at_the_fermi_level_per_eV_per_atom": 0.46, "mean_states_per_eV_per_atom_in_ranges_from_the_fermi_level": {"−1.5 to 0 eV": 0.49, "−0.3 to 0 eV": 0.52, "0 to 0.3 eV": 0.4, "0 to 1.5 eV": 0.48}, "shares_at_the_fermi_level_percent": {"Ir 5d": 30, "Sr 4d": 24, "Zn 3d": 1, "the rest": 45}, "states_at_the_fermi_level_per_eV_per_atom_of_its_element": {"Sr 4d": 0.44, "Ir 5d": 0.54, "Zn 3d": 0.014}}, "structure": {"cell": {"a": 4.355, "c": 16.134}, "sites": [["Sr", "3a", 0, 0, 0], ["Ir", "3a", 0, 0, 0.1901], ["Zn", "3a", 0, 0, 0.5215], ["Zn", "3a", 0, 0, 0.8128]], "relaxed_in": "r²SCAN", "starting_structure": "a calculated one from the Alexandria database"}, "ground_state": {"method": "r²SCAN", "program": "our DFT code", "energy_above_hull_meV_per_atom": 30, "magnetic_order": "none"}, "notes_on_the_results": {"notes": ["Within 1.5 eV of the Fermi level the density of states, per eV and atom and averaged over about 0.1 eV, is highest (1.21) at the lower end of that range. Within 1.5 eV of the Fermi level it is lowest (0.29) at +1.20 eV.", "The rest of the states lies in shells that aren't named, such as most elements' outer s, or in no orbital, as between the atoms. At the Fermi level it is so large that the named shells are a poor description. Most metals' empty p shells aren't projected on, so their neighbours' counts and shares take in part of that weight."]}, "run_times": {"this_property": ["Our DFT code, r²SCAN single point with density of states, 2 runs (4 atoms, 10×10×10 k-mesh, 18×18×18 k-mesh for the density of states): 17 to 28 s each on 16 vCPUs (Intel Xeon).", "Of these, the runs added for the analysis of the shells (methods run: r²SCAN) used 4.5 vCPU-minutes.", "Of these, the runs added for the analysis of the Fermi level (methods run: r²SCAN) used 7.5 vCPU-minutes.", "A calculation may also rest on runs that weren't added for it."]}}